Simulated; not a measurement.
{"formula": "YScCu3", "space_group": "Cmcm", "property": "Bader charges", "method": {"name": "r²SCAN, with Bader's analysis of the density", "program": "our DFT code", "known_error": "In our tests on over 100 crystals, our DFT code's and VASP's mean charges of an element differed by 0.01 e in the median, and by about 0.3 e at most, in perchlorates, where our DFT code's match a calculation with all the electrons."}, "notes": ["Sites are numbered by element in the order of the structure's list, and are given only where an element's atoms differ by 0.05 e or more.", "A Bader charge is not an oxidation state: in a salt it's usually smaller, and in an alloy it also counts how the atoms share the space.", "Our own script averages the atoms' charges, and gives any maximum of the density on a bond between two like atoms of a non-metal or metalloid to those atoms.", "Electrons between the atoms, as in an electride, count as an atom's unless the density has a maximum there."], "values": {"mean_charges_e": {"Y": 1.68, "Sc": 1.48, "Cu": -1.05}, "charges_of_unlike_sites_e": {"Cu1": -0.98, "Cu2": -0.83, "Cu3": -1.36}, "mean_basin_volumes_Å3": {"Y": 15.5, "Sc": 12.6, "Cu": 20.6}}, "structure": {"cell": {"a": 3.499, "b": 24.509, "c": 4.193}, "sites": [["Y", "4c", 0, 0.0751, 0.25], ["Sc", "4c", 0, 0.7924, 0.25], ["Cu", "4c", 0, 0.3765, 0.25], ["Cu", "4c", 0, 0.4753, 0.25], ["Cu", "4c", 0, 0.6786, 0.25]], "relaxed_in": "r²SCAN", "starting_structure": "a calculated one from the Alexandria database"}, "ground_state": {"method": "r²SCAN", "program": "our DFT code", "energy_above_hull_meV_per_atom": 30, "magnetic_order": "none"}, "run_times": {"this_property": ["Our DFT code, r²SCAN single point with Bader charges (10 atoms, 540 k-points): 66 s on 4 vCPUs (Intel Xeon)."]}}